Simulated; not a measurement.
{"formula": "Cu2FeSnS4", "space_group": "P-42m", "property": "dielectric response", "method": {"name": "r²SCAN+U (U = 2.5 eV on Fe) finite displacements for the vibrations and the Born charges, by forces and Berry phases, and PBEsol+U (U = 3.5 eV on Fe) perturbation theory for the electronic permittivity, at 0 K, in its magnetic order", "program": "dft", "known_error": "In our tests on magnetic insulators, nearly all with a U, PBEsol's electronic permittivity on its own structures was typically 17% above the measured one (17 crystals, whose mean errors ran from 5 to 40%), and in CrN, where it stood in as it does here, both permittivities were about 35% above those of one measured film."}, "notes": ["HSE06, or a U, can also open a gap in a crystal that is really a metal, and an insulator's response then doesn't apply to it.", "The indices and the reflectance, at normal incidence, hold well below the gap and above the vibrations, and the polarisability is by Clausius and Mossotti's relation. A single permittivity is a mean over directions, and the single index and the reflectance follow from the mean electronic permittivity. The principal indices are listed lowest first, and the birefringence is their spread.", "Tensors have x along a and y in the plane of a and b, and a Born tensor is that of the atom at its site's listed position, with a row for each direction of the field.", "The listed frequencies are harmonic, at Γ and transverse, with each degenerate set given once. Stability away from Γ wasn't calculated.", "The static permittivity is for a cell that keeps its shape, so it leaves out any part from a piezoelectric strain.", "The remaining notes are on the crystal's structure and ground state.", "r²SCAN can give a metal moments that are too large, or that the real one lacks, and can choose the wrong order."], "caution": "Some of these results are doubtful; see the notes after them.", "values": {"static_permittivity": 13.5, "electronic_permittivity": 11.5, "ionic_permittivity": 2.0, "refractive_index": 3.39, "principal_refractive_indices": [3.389, 3.391, 3.391], "birefringence": 0.002, "reflectance_below_the_gap": 0.296, "electronic_polarisability_Å3_per_formula_unit": 29.6, "static_permittivity_tensor": [[13.7, 0, 0], [0, 13.7, 0], [0, 0, 13.0]], "electronic_permittivity_tensor": [[11.5, 0, 0], [0, 11.5, 0], [0, 0, 11.5]], "born_charges_e": [{"site": "Cu", "mean": 0.74, "tensor": [[0.82, 0, 0], [0, 0.85, 0], [0, 0, 0.56]]}, {"site": "Fe", "mean": 1.82, "tensor": [[1.83, 0, 0], [0, 1.83, 0], [0, 0, 1.81]]}, {"site": "Sn", "mean": 3.17, "tensor": [[3.23, 0, 0], [0, 3.23, 0], [0, 0, 3.05]]}, {"site": "S", "mean": -1.62, "tensor": [[-1.68, -0.66, 0.11], [-0.66, -1.68, 0.11], [0.29, 0.29, -1.5]]}], "infrared_active_frequencies_cm-1": [76, 80, 92, 148, 171, 242, 298, 301, 325, 329], "permittivity_that_each_adds": [0.0, 0.04, 0.03, 0.02, 0.0, 0.65, 0.36, 0.12, 0.13, 0.64], "other_optical_frequencies_cm-1": [70, 269, 291, 305, 323], "highest_polar_longitudinal_frequency_cm-1": 344}, "measured": ["Measured on Cu2FeSnS4 (I-42m): highest zone-centre phonon 350 cm⁻¹ (nanostructure, 295 K, far-infrared reflectivity)."], "structure": {"cell": {"a": 5.442, "c": 5.313}, "sites": [["Cu", "2e", 0.5, 0, 0], ["Fe", "1b", 0.5, 0.5, 0.5], ["Sn", "1c", 0, 0, 0.5], ["S", "4n", 0.2613, 0.2613, 0.2358]], "relaxed_in": "r²SCAN", "starting_structure": "a calculated one from the Materials Project"}, "ground_state": {"method": "r²SCAN", "program": "dft", "energy_above_hull_meV_per_atom": 19, "magnetic_order": "antiferromagnetic"}, "notes_on_the_results": {"notes": ["In r²SCAN the gap is under 0.3 eV, so the crystal was relaxed again in r²SCAN+U, with a U of 2.5 eV on Fe. These results are for that crystal, and the structure that is given is the one from which it began. The new cell is 1.5% larger, and its gap on the k-mesh is 0.45 eV.", "Perturbation theory here doesn't take r²SCAN with spin, so the electronic permittivity is PBEsol+U's, on the same structure. HSE06 gave no electronic permittivity. The response to a field didn't converge with the k-points of our usual mesh, and no finer one was run. So PBEsol stood in for HSE06, with a U of 3.5 eV on Fe. In our tests PBEsol+U's value was 8 to 34% above HSE06's in seven magnets, and 81% in one with a narrow gap, so it doesn't compare well with another crystal's in HSE06.", "Of the 2.00 that the ions add to the mean permittivity, 0.65 comes from the vibration at 242 cm⁻¹ (kinetic energy 73% S and 21% Cu), 0.64 from that at 329 cm⁻¹ (80% S and 19% Sn) and 0.36 from that at 298 cm⁻¹ (59% S and 34% Fe). The polar vibrations' mean frequency, weighted by what each adds and taken over inverse squares, is 283 cm⁻¹. That leaves out those under 171 cm⁻¹, which together add only 0.10.", "The lowest optical vibration's kinetic energy is 87% Cu and 13% S, and the highest one's 80% S and 19% Sn.", "The crystal has no gap in r²SCAN, and a separate run found one of 1.03 eV in HSE06. That gap is without spin–orbit coupling, which could narrow or close it.", "With so narrow a gap the electronic permittivity can be far off.", "A comparison in PBEsol, with a U of 3.5 eV on Fe, on the crystal relaxed again, gave no result. In PBEsol+U the gap is only 0.09 eV, under our limit of 0.1 eV, below which the response to a field may not be converged. That relaxation, and any run in PBEsol with phonons or Berry phases, count in this record's times, but not in its values.", "The remaining notes are on the crystal's structure and ground state.", "The ground state's bands, in r²SCAN, touch or overlap only slightly, and that functional can close a real gap."]}, "run_times": {"this_property": ["r²SCAN+U single point, 5 runs (16 atoms, spin-polarised): from 15 s (16 k-points, light settings) to 63 s (128 k-points) on 4 vCPUs (AMD EPYC), summing to 2.6 min.", "r²SCAN+U single point (16 atoms, 175 k-points, spin-polarised): 22 s on 16 vCPUs (AMD EPYC).", "r²SCAN+U search for the lowest filling of the orbitals, 2 runs (16 atoms, 8 k-points, spin-polarised, light settings): 13 to 37 s each on 4 vCPUs (AMD EPYC).", "r²SCAN+U relaxation (16 atoms, 54 k-points, spin-polarised, 5 steps): 27 s on 16 vCPUs (AMD EPYC).", "r²SCAN+U single point with band energies, 2 runs (16 atoms, 175 k-points, spin-polarised): 20 s (bands at 6 k-points) and 44 s (bands at 67 k-points) on 16 vCPUs (AMD EPYC).", "r²SCAN+U finite-difference Γ-point phonons with their ground state (16 atoms, 175 k-points, spin-polarised): 25 min on 16 vCPUs (AMD EPYC).", "r²SCAN+U single point with Berry-phase polarisation, 11 runs (16 atoms, 175 k-points, spin-polarised): 76 s to 5.3 min each on 16 vCPUs (AMD EPYC), summing to 40 min.", "HSE06 single point (16 atoms, 24 k-points, spin-polarised): 3.8 min on 16 vCPUs (AMD EPYC).", "HSE06 DFPT permittivity and Born charges with their ground state (16 atoms, 24 k-points, spin-polarised): 40 min on 32 vCPUs (AMD EPYC).", "PBEsol+U single point, 8 runs (16 atoms, spin-polarised): from 13 s (16 k-points, light settings) to 59 s (175 k-points) on 4 vCPUs (AMD EPYC), summing to 3.5 min.", "PBEsol+U single point (16 atoms, 300 k-points, spin-polarised): 26 s on 16 vCPUs (AMD EPYC).", "PBEsol+U search for the lowest filling of the orbitals, 3 runs (16 atoms, 8 k-points, spin-polarised, light settings): 9 to 26 s each on 4 vCPUs (AMD EPYC), summing to 46 s.", "PBEsol+U single point with band energies, 4 runs (16 atoms, spin-polarised): from 23 s (300 k-points, bands at 6 k-points) to 48 s (300 k-points, bands at 93 k-points) on 16 vCPUs (AMD EPYC), summing to 2.2 min.", "PBEsol+U single point with band energies (16 atoms, 175 k-points, bands at 6 k-points, spin-polarised): 60 s on 4 vCPUs (AMD EPYC).", "PBEsol+U DFPT permittivity and Born charges with their ground state (16 atoms, 175 k-points, 1,400-point k-mesh for the field's response in a reduced basis, spin-polarised): 6.2 min on 32 vCPUs (AMD EPYC).", "PBEsol+U relaxation (16 atoms, 54 k-points, spin-polarised, 5 steps): 21 s on 16 vCPUs (AMD EPYC).", "Together these used 45 vCPU-hours."]}}